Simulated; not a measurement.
{"formula": "NbNiSi2", "space_group": "P4/nmm", "property": "magnetocrystalline anisotropy and orbital moments", "method": {"name": "r²SCAN with spin–orbit coupling, in the projected form, by second variation, summed by tetrahedra", "program": "dft", "known_error": "On 20 ferromagnetic metals in our tests, given their measured structures and orders, it had the measured easy direction for 16 and the anisotropy constant within a factor of two for 10, but another order can reverse its sign. r²SCAN has no unique form for spins that can tilt. On 60 random magnets with small cells, in the DFT code but with smearing, older PAW data and coarser k-meshes, the spin–orbit part in its multicollinear form, which we trust less, differed from the projected form's by a median of 21%, and had the other sign for 6. In the projected form, second variation came within 10% of self-consistent runs for 56 of the 58 of those that had both."}, "notes": ["These values belong to the calculated collinear order, which may well not be the real one, and another order would have others.", "The anisotropy is for 0 K, and includes the dipolar energy. We haven't tested the orbital moments against measurements.", "The remaining notes are on the crystal's structure and ground state.", "r²SCAN can give a metal moments that are too large, or that the real one lacks, and can choose the wrong order."], "caution": "The crystal's structure or ground state is in some doubt; see the notes after the results.", "values": {"anisotropy_constant_MJ_per_m3": 0.33, "anisotropy_energy_meV_per_magnetic_atom": 0.11, "easy_axis": "c", "direction_is_clear_of_the_k_point_error": true, "orbital_moments_μB": {"spins along c": {"Nb": 0.007, "Ni": 0.03}, "spins along a": {"Nb": 0.001, "Ni": 0.019}}}, "structure": {"origin_choice": 2, "cell": {"a": 3.559, "c": 8.672}, "sites": [["Nb", "2c", 0.25, 0.25, 0.2706], ["Ni", "2a", 0.75, 0.25, 0], ["Si", "2b", 0.75, 0.25, 0.5], ["Si", "2c", 0.25, 0.25, 0.8326]], "relaxed_in": "r²SCAN", "starting_structure": "a calculated one from the Alexandria database"}, "ground_state": {"method": "r²SCAN", "program": "dft", "energy_above_hull_meV_per_atom": 29, "magnetic_order": "antiferromagnetic", "kind_of_order_is_decided_in_this_method": false}, "notes_on_the_results": {"notes": ["In the calculated order, spins are parallel out to 7.96 Å, and opposed in all of the Ni–Ni pairs at 8.67 Å and in all at 9.03 Å. The real crystal's pattern can be another.", "Spin–orbit coupling is added to the collinear state by second variation. In r²SCAN the spin moments within atomic spheres are Nb ±0.10, Ni ±0.44 μB.", "The easy axis is c. Spins at right angles to it, along a, cost 0.114 meV per magnetic atom more, so K = 0.332 MJ/m³, to within about 0.017 from the k-points and how they are summed.", "In meV per magnetic atom, the energy along a less that along c is made of +0.106 from spin–orbit coupling in second variation with smearing, +0.012 from removing the smearing and −0.004 from the dipolar fields between the atoms (without a sample's shape). Half the change in each element's spin–orbit energy is Nb +0.058, Ni +0.049, Si −0.003. That splits what two elements cause together equally between them, and would add up to the first part if second order were exact.", "Orbital moments are means over a site's atoms, projected on orthogonalised (Löwdin) atomic orbitals, in second variation, and positive where parallel to the atom's spin.", "The dipolar part is summed over the spin density of the run without spin–orbit coupling. It leaves out each atom's field on itself, taking an atom to be all the points that lie nearest to it.", "In its projected form, r²SCAN sees the spin density only along the direction that is being tested, so a tilt of the spins away from that direction has no exchange field.", "The finest k-mesh has 2,904 points. The directions' energies are summed on it by tetrahedra, which have no smearing but converge more slowly with the k-mesh. The density, the spin and orbital moments and the elements' shares have a Gaussian smearing of 0.1 eV. The PAW data and the cutoff, of 528 eV, are the defaults of the DFT code.", "The remaining notes are on the crystal's structure and ground state.", "The magnetic order is undecided, since the lowest states are too close to rank with confidence."]}, "run_times": {"this_property": ["r²SCAN single point (16 atoms, 363 k-points, spin-polarised): 51 s on 4 vCPUs (Intel Xeon).", "NumPy and SciPy, dipolar sum over the spin density: 13 s on 4 vCPUs (Intel Xeon).", "r²SCAN single point with force-theorem magnetic anisotropy, continued from the converged state (16 atoms, 363 k-points, 2,904-point k-mesh for the non-self-consistent bands, spin-polarised): 13 min on 4 vCPUs (Intel Xeon).", "Together these used 56 vCPU-minutes."]}}